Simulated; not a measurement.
{"material": "AlAs₀.₈₁₂₅Sb₀.₁₈₇₅/Zn₀.₅Cd₀.₅S₀.₉₃₇₅Se₀.₀₆₂₅ on Ge(110)", "family": "junctions between semiconductors of different families", "design": {"substrate": "Ge", "face": "110", "first": "AlAs0.8125Sb0.1875", "second": "Zn0.5Cd0.5S0.9375Se0.0625"}, "junction": "AlAs₀.₈₁₂₅Sb₀.₁₈₇₅/Zn₀.₅Cd₀.₅S₀.₉₃₇₅Se₀.₀₆₂₅ on Ge(110)", "substrate": "Ge", "face": "110", "method": "VASP. Each layer is strained to the substrate's lattice and relaxed in r²SCAN+rVV10. Its band edges are HSE06's, plus the shift that spin–orbit coupling gives the valence edge in r²SCAN. A superlattice of the two, relaxed in r²SCAN, lines them up. An alloy's conduction edge is the centre of its lowest unfolded valley. Its valence edge comes from the centre of its cell's three top levels, split again by the standard three-band formula, with its parents' calculated splitting under this strain and the cell's own strength of spin–orbit coupling.", "check_against_measurements": {"summary": "Against 14 measured junctions between families, the barrier for holes missed by 0.38 eV on average and by up to 0.75. Ten have germanium or its tin alloy as one side, six of them from one laboratory, and all ten steps came out too large in size. Only two join a III–V to a II–VI, and both came out about 0.2 eV too small. The other two, with silicon and copper chloride, came out 0.6 eV too small, and silicon-rich layers were left out of these rules after that was seen. Ten were measured on (001), where the offset depends on the interface's make-up, and all were calculated on (110). Barriers for electrons missed by 0.34 on average, their changes were no better than predicting none, and the gaps weren't scored.", "properties": {"barrier for holes": {"bar": "missed, with values 0.38 eV off on average against a bar of 0.34, though its error in a change is 0.17 where predicting no change has 0.49", "least_change_taken_as_resolved": "0.65 eV"}}, "failed": {"barrier for electrons": "an error in a change of 0.34 eV, against a bar of 0.17 and 0.33 for predicting no change"}}, "limits": "The atoms are at rest and the interfaces abrupt. Each layer is taken as coherent and uniform, whether or not it could be grown so. This method's gaps are mostly too small, by up to about 0.3 eV in cubic III–V compounds, 0.5 in cubic II–VI ones and 0.9 in ZnO, so it can close a narrow gap that is really open. Real interfaces between families mix and dope each other, which is left out. Against the centre of the top levels in cells of 256 atoms, in r²SCAN without spin–orbit coupling, an alloy's valence edge was mostly within 0.04 eV, but up to 0.12 too low in alloys of very unlike anions, whose highest, partly localised level lay up to 0.18 above it. The small cell also mixes the valleys, so the conduction edge can lie 0.3 eV above the cell's lowest level, and is then uncertain by about 0.1.", "definition": "A barrier is the step in energy that a carrier meets in passing from the first layer into the second, as the mean of the superlattice's two interfaces. For electrons it is the second layer's conduction edge less the first's, and for holes the first layer's valence edge less the second's.", "barriers_eV": {"HSE06": {"electrons": -0.406, "holes": 1.419}, "HSE06 with spin–orbit coupling": {"electrons": -0.406, "holes": 1.489}}, "alignment_as_calculated": "of type II, with electrons in the second layer and holes in the first, whose edges lie 0.99 eV apart, though its smaller barrier is near enough to zero for the method's error to change the type", "first_layer": {"material": "AlAs0.8125Sb0.1875", "cell": "one special quasirandom structure of 32 atoms", "unstrained_a_by_Vegards_law_A": 5.759, "mean_strain_in_plane_percent": -1.89, "strain_along_growth_axis_percent": 1.28, "mean_tensile_stress_in_plane_GPa": -2.9, "mean_bond_lengths_A": {"Al–As": 2.447, "Al–Sb": 2.595}, "band_gap_eV": {"HSE06": 1.495, "HSE06 with spin–orbit coupling": 1.399}, "HSE06_valleys_above_conduction_edge_eV": {"X": [0.21, 0.21, 0.0], "Δ": [0.33, 0.33, 0.16], "L": [1.12, 1.12, 0.8, 0.8], "Γ": [1.02]}, "splitting_of_top_two_valence_bands_from_its_parents_under_this_strain_eV": 0.137, "small_cells_own_highest_level_above_the_valence_edge_eV": 0.148, "structure_before_relaxing": {"cell_A": [[7.99, 0.0, 0.0], [0.0, 11.3, 0.0], [0.0, 0.0, 8.238]], "symbols": ["Al", "As", "Al", "As", "Al", "As", "Al", "As", "Al", "As", "Al", "As", "Al", "As", "Al", "Sb", "Al", "As", "Al", "As", "Al", "As", "Al", "Sb", "Al", "As", "Al", "As", "Al", "As", "Al", "Sb"], "positions_A": [[0.0, 0.0, 1.03], [0.0, 1.412, 3.089], [1.998, 2.825, 3.089], [1.998, 4.238, 1.03], [0.0, 0.0, 5.149], [0.0, 1.412, 7.209], [1.998, 2.825, 7.209], [1.998, 4.238, 5.149], [0.0, 5.65, 1.03], [0.0, 7.062, 3.089], [1.998, 8.475, 3.089], [1.998, 9.888, 1.03], [0.0, 5.65, 5.149], [0.0, 7.062, 7.209], [1.998, 8.475, 7.209], [1.998, 9.888, 5.149], [3.995, 0.0, 1.03], [3.995, 1.412, 3.089], [5.993, 2.825, 3.089], [5.993, 4.238, 1.03], [3.995, 0.0, 5.149], [3.995, 1.412, 7.209], [5.993, 2.825, 7.209], [5.993, 4.238, 5.149], [3.995, 5.65, 1.03], [3.995, 7.062, 3.089], [5.993, 8.475, 3.089], [5.993, 9.888, 1.03], [3.995, 5.65, 5.149], [3.995, 7.062, 7.209], [5.993, 8.475, 7.209], [5.993, 9.888, 5.149]]}, "structure_after_relaxing": {"cell_A": [[7.99, 0.0, 0.0], [0.0, 11.3, 0.0], [0.0, 0.0, 8.249]], "symbols": ["Al", "As", "Al", "As", "Al", "As", "Al", "As", "Al", "As", "Al", "As", "Al", "As", "Al", "Sb", "Al", "As", "Al", "As", "Al", "As", "Al", "Sb", "Al", "As", "Al", "As", "Al", "As", "Al", "Sb"], "positions_A": [[0.014, -0.014, 1.031], [0.021, 1.428, 3.034], [1.998, 2.868, 3.071], [1.998, 4.223, 1.031], [-0.001, 0.192, 5.156], [0.021, 1.428, 7.277], [1.998, 2.868, 7.24], [1.998, 4.22, 5.156], [0.007, 5.614, 1.031], [0.015, 7.017, 3.043], [1.998, 8.428, 2.975], [1.998, 9.88, 1.031], [0.095, 5.739, 5.156], [0.015, 7.017, 7.268], [1.998, 8.428, 7.336], [1.998, 9.866, 5.156], [3.981, -0.014, 1.031], [3.974, 1.428, 3.034], [5.993, 2.784, 2.976], [5.993, 4.234, 1.031], [3.996, 0.192, 5.156], [3.974, 1.428, 7.277], [5.993, 2.784, 7.335], [5.993, 4.217, 5.156], [3.988, 5.614, 1.031], [3.98, 7.017, 3.043], [5.993, 8.407, 2.99], [5.993, 9.878, 1.031], [3.9, 5.739, 5.156], [3.98, 7.017, 7.268], [5.993, 8.407, 7.321], [5.993, 9.865, 5.156]]}}, "second_layer": {"material": "Zn0.5Cd0.5S0.9375Se0.0625", "cell": "one special quasirandom structure of 32 atoms", "unstrained_a_by_Vegards_law_A": 5.634, "mean_strain_in_plane_percent": 0.28, "strain_along_growth_axis_percent": -0.55, "mean_tensile_stress_in_plane_GPa": 0.4, "mean_bond_lengths_A": {"Cd–S": 2.531, "Cd–Se": 2.609, "Zn–S": 2.346, "Zn–Se": 2.447}, "band_gap_eV": {"HSE06": 2.508, "HSE06 with spin–orbit coupling": 2.483}, "HSE06_valleys_above_conduction_edge_eV": {"Γ": [0.0], "L": [1.6, 1.6, 1.66, 1.66], "X": [1.82, 1.82, 1.75], "Δ": [1.96, 1.95, 1.91]}, "splitting_of_top_two_valence_bands_from_its_parents_under_this_strain_eV": 0.018, "small_cells_own_highest_level_above_the_valence_edge_eV": 0.052, "structure_before_relaxing": {"cell_A": [[7.99, 0.0, 0.0], [0.0, 11.3, 0.0], [0.0, 0.0, 7.954]], "symbols": ["Zn", "S", "Zn", "S", "Zn", "S", "Zn", "S", "Zn", "S", "Cd", "S", "Cd", "S", "Zn", "S", "Zn", "S", "Cd", "S", "Cd", "S", "Zn", "S", "Cd", "S", "Cd", "Se", "Cd", "S", "Cd", "S"], "positions_A": [[0.0, 0.0, 0.994], [0.0, 1.412, 2.983], [1.998, 2.825, 2.983], [1.998, 4.238, 0.994], [0.0, 0.0, 4.971], [0.0, 1.412, 6.96], [1.998, 2.825, 6.96], [1.998, 4.238, 4.971], [0.0, 5.65, 0.994], [0.0, 7.062, 2.983], [1.998, 8.475, 2.983], [1.998, 9.888, 0.994], [0.0, 5.65, 4.971], [0.0, 7.062, 6.96], [1.998, 8.475, 6.96], [1.998, 9.888, 4.971], [3.995, 0.0, 0.994], [3.995, 1.412, 2.983], [5.993, 2.825, 2.983], [5.993, 4.238, 0.994], [3.995, 0.0, 4.971], [3.995, 1.412, 6.96], [5.993, 2.825, 6.96], [5.993, 4.238, 4.971], [3.995, 5.65, 0.994], [3.995, 7.062, 2.983], [5.993, 8.475, 2.983], [5.993, 9.888, 0.994], [3.995, 5.65, 4.971], [3.995, 7.062, 6.96], [5.993, 8.475, 6.96], [5.993, 9.888, 4.971]]}, "structure_after_relaxing": {"cell_A": [[7.99, 0.0, 0.0], [0.0, 11.3, 0.0], [0.0, 0.0, 7.924]], "symbols": ["Zn", "S", "Zn", "S", "Zn", "S", "Zn", "S", "Zn", "S", "Cd", "S", "Cd", "S", "Zn", "S", "Zn", "S", "Cd", "S", "Cd", "S", "Zn", "S", "Cd", "S", "Cd", "Se", "Cd", "S", "Cd", "S"], "positions_A": [[0.094, 0.115, 0.946], [0.139, 1.302, 2.98], [1.957, 2.762, 2.932], [1.87, 4.1, 0.987], [0.039, 0.063, 4.997], [0.01, 1.437, 6.925], [1.959, 2.768, 6.967], [1.992, 3.961, 4.95], [0.042, 5.572, 0.949], [0.024, 6.908, 2.859], [1.953, 8.556, 2.927], [1.993, 10.035, 0.862], [0.05, 5.568, 5.0], [0.147, 7.052, 7.055], [1.962, 8.545, 6.97], [1.868, 9.907, 5.072], [3.887, 0.124, 0.946], [3.867, 1.437, 2.862], [6.042, 2.745, 2.922], [6.115, 4.233, 0.866], [3.948, 0.068, 4.997], [3.987, 1.567, 7.046], [6.033, 2.765, 6.976], [5.992, 4.091, 5.068], [3.95, 5.562, 0.947], [3.98, 7.049, 2.982], [6.045, 8.479, 2.982], [5.984, 10.162, 0.991], [3.94, 5.556, 5.004], [3.862, 7.19, 6.931], [6.042, 8.473, 6.926], [6.112, 10.047, 4.954]]}}, "superlattice_before_relaxing": {"cell_A": [[7.99, 0.0, 0.0], [0.0, 11.3, 0.0], [0.0, 0.0, 32.345]], "symbols": ["Al", "As", "Al", "As", "Al", "As", "Al", "As", "Al", "As", "Al", "As", "Al", "As", "Al", "Sb", "Al", "As", "Al", "As", "Al", "As", "Al", "Sb", "Al", "As", "Al", "As", "Al", "As", "Al", "Sb", "Al", "As", "Al", "As", "Al", "As", "Al", "As", "Al", "As", "Al", "As", "Al", "As", "Al", "Sb", "Al", "As", "Al", "As", "Al", "As", "Al", "Sb", "Al", "As", "Al", "As", "Al", "As", "Al", "Sb", "Zn", "S", "Zn", "S", "Zn", "S", "Zn", "S", "Zn", "S", "Cd", "S", "Cd", "S", "Zn", "S", "Zn", "S", "Cd", "S", "Cd", "S", "Zn", "S", "Cd", "S", "Cd", "Se", "Cd", "S", "Cd", "S", "Zn", "S", "Zn", "S", "Zn", "S", "Zn", "S", "Zn", "S", "Cd", "S", "Cd", "S", "Zn", "S", "Zn", "S", "Cd", "S", "Cd", "S", "Zn", "S", "Cd", "S", "Cd", "Se", "Cd", "S", "Cd", "S"], "positions_A": [[0.014, 11.286, 1.031], [0.021, 1.428, 3.034], [1.998, 2.868, 3.071], [1.998, 4.223, 1.031], [7.99, 0.192, 5.156], [0.021, 1.428, 7.277], [1.998, 2.868, 7.24], [1.998, 4.22, 5.156], [0.007, 5.614, 1.031], [0.015, 7.017, 3.043], [1.998, 8.428, 2.975], [1.998, 9.88, 1.031], [0.095, 5.739, 5.156], [0.015, 7.017, 7.268], [1.998, 8.428, 7.336], [1.998, 9.866, 5.156], [3.981, 11.286, 1.031], [3.974, 1.428, 3.034], [5.993, 2.784, 2.976], [5.993, 4.234, 1.031], [3.996, 0.192, 5.156], [3.974, 1.428, 7.277], [5.993, 2.784, 7.335], [5.993, 4.217, 5.156], [3.988, 5.614, 1.031], [3.98, 7.017, 3.043], [5.993, 8.407, 2.99], [5.993, 9.878, 1.031], [3.9, 5.739, 5.156], [3.98, 7.017, 7.268], [5.993, 8.407, 7.321], [5.993, 9.865, 5.156], [0.014, 11.286, 9.28], [0.021, 1.428, 11.283], [1.998, 2.868, 11.32], [1.998, 4.223, 9.28], [7.99, 0.192, 13.404], [0.021, 1.428, 15.526], [1.998, 2.868, 15.489], [1.998, 4.22, 13.404], [0.007, 5.614, 9.28], [0.015, 7.017, 11.292], [1.998, 8.428, 11.224], [1.998, 9.88, 9.28], [0.095, 5.739, 13.404], [0.015, 7.017, 15.517], [1.998, 8.428, 15.585], [1.998, 9.866, 13.404], [3.981, 11.286, 9.28], [3.974, 1.428, 11.283], [5.993, 2.784, 11.225], [5.993, 4.234, 9.28], [3.996, 0.192, 13.404], [3.974, 1.428, 15.526], [5.993, 2.784, 15.584], [5.993, 4.217, 13.404], [3.988, 5.614, 9.28], [3.98, 7.017, 11.292], [5.993, 8.407, 11.239], [5.993, 9.878, 9.28], [3.9, 5.739, 13.404], [3.98, 7.017, 15.517], [5.993, 8.407, 15.57], [5.993, 9.865, 13.404], [0.094, 0.115, 17.443], [0.139, 1.302, 19.478], [1.957, 2.762, 19.43], [1.87, 4.1, 17.485], [0.039, 0.063, 21.495], [0.01, 1.437, 23.423], [1.959, 2.768, 23.465], [1.992, 3.961, 21.447], [0.042, 5.572, 17.446], [0.024, 6.908, 19.356], [1.953, 8.556, 19.425], [1.993, 10.035, 17.36], [0.05, 5.568, 21.498], [0.147, 7.052, 23.553], [1.962, 8.545, 23.468], [1.868, 9.907, 21.57], [3.887, 0.124, 17.443], [3.867, 1.437, 19.36], [6.042, 2.745, 19.42], [6.115, 4.233, 17.364], [3.948, 0.068, 21.495], [3.987, 1.567, 23.544], [6.033, 2.765, 23.474], [5.992, 4.091, 21.565], [3.95, 5.562, 17.444], [3.98, 7.049, 19.48], [6.045, 8.479, 19.48], [5.984, 10.162, 17.489], [3.94, 5.556, 21.502], [3.862, 7.19, 23.428], [6.042, 8.473, 23.424], [6.112, 10.047, 21.452], [0.094, 0.115, 25.367], [0.139, 1.302, 27.401], [1.957, 2.762, 27.353], [1.87, 4.1, 25.408], [0.039, 0.063, 29.418], [0.01, 1.437, 31.347], [1.959, 2.768, 31.388], [1.992, 3.961, 29.371], [0.042, 5.572, 25.37], [0.024, 6.908, 27.28], [1.953, 8.556, 27.349], [1.993, 10.035, 25.284], [0.05, 5.568, 29.422], [0.147, 7.052, 31.476], [1.962, 8.545, 31.392], [1.868, 9.907, 29.494], [3.887, 0.124, 25.367], [3.867, 1.437, 27.283], [6.042, 2.745, 27.343], [6.115, 4.233, 25.287], [3.948, 0.068, 29.418], [3.987, 1.567, 31.467], [6.033, 2.765, 31.398], [5.992, 4.091, 29.489], [3.95, 5.562, 25.368], [3.98, 7.049, 27.403], [6.045, 8.479, 27.403], [5.984, 10.162, 25.412], [3.94, 5.556, 29.425], [3.862, 7.19, 31.352], [6.042, 8.473, 31.348], [6.112, 10.047, 29.375]]}, "superlattice_after_relaxing": {"cell_A": [[7.99, 0.0, 0.0], [0.0, 11.3, 0.0], [0.0, 0.0, 32.345]], "symbols": ["Al", "As", "Al", "As", "Al", "As", "Al", "As", "Al", "As", "Al", "As", "Al", "As", "Al", "Sb", "Al", "As", "Al", "As", "Al", "As", "Al", "Sb", "Al", "As", "Al", "As", "Al", "As", "Al", "Sb", "Al", "As", "Al", "As", "Al", "As", "Al", "As", "Al", "As", "Al", "As", "Al", "As", "Al", "Sb", "Al", "As", "Al", "As", "Al", "As", "Al", "Sb", "Al", "As", "Al", "As", "Al", "As", "Al", "Sb", "Zn", "S", "Zn", "S", "Zn", "S", "Zn", "S", "Zn", "S", "Cd", "S", "Cd", "S", "Zn", "S", "Zn", "S", "Cd", "S", "Cd", "S", "Zn", "S", "Cd", "S", "Cd", "Se", "Cd", "S", "Cd", "S", "Zn", "S", "Zn", "S", "Zn", "S", "Zn", "S", "Zn", "S", "Cd", "S", "Cd", "S", "Zn", "S", "Zn", "S", "Cd", "S", "Cd", "S", "Zn", "S", "Cd", "S", "Cd", "Se", "Cd", "S", "Cd", "S"], "positions_A": [[0.029, 11.412, 1.056], [0.024, 1.605, 3.013], [1.994, 3.045, 3.09], [1.991, 4.289, 0.998], [7.986, 0.338, 5.118], [0.022, 1.574, 7.239], [1.997, 3.016, 7.232], [1.996, 4.387, 5.166], [0.023, 5.699, 1.038], [0.02, 7.157, 3.011], [1.998, 8.584, 2.939], [1.999, 9.999, 0.974], [0.093, 5.899, 5.14], [0.017, 7.173, 7.252], [1.998, 8.586, 7.318], [1.998, 10.013, 5.128], [3.961, 11.424, 1.104], [3.967, 1.608, 3.054], [5.992, 2.964, 2.939], [5.993, 4.348, 0.943], [4.0, 0.337, 5.148], [3.976, 1.581, 7.258], [5.997, 2.933, 7.316], [5.994, 4.372, 5.137], [3.965, 5.702, 1.029], [3.974, 7.151, 3.008], [5.991, 8.543, 3.014], [5.988, 10.097, 1.156], [3.902, 5.895, 5.133], [3.98, 7.176, 7.238], [5.995, 8.558, 7.328], [5.994, 10.004, 5.171], [0.017, 11.442, 9.245], [0.02, 1.591, 11.238], [2.002, 3.016, 11.314], [2.0, 4.368, 9.27], [7.99, 0.348, 13.342], [0.03, 1.529, 15.473], [1.977, 2.966, 15.462], [1.997, 4.369, 13.403], [0.012, 5.761, 9.255], [0.018, 7.169, 11.259], [2.002, 8.578, 11.205], [1.999, 10.035, 9.263], [0.105, 5.896, 13.368], [0.042, 7.098, 15.511], [1.978, 8.562, 15.548], [1.995, 10.025, 13.386], [3.983, 11.441, 9.256], [3.979, 1.581, 11.254], [5.992, 2.946, 11.218], [5.995, 4.384, 9.262], [4.0, 0.35, 13.369], [3.973, 1.586, 15.472], [6.021, 2.879, 15.56], [5.997, 4.374, 13.412], [3.987, 5.76, 9.233], [3.982, 7.165, 11.23], [5.994, 8.555, 11.211], [5.995, 10.036, 9.269], [3.895, 5.891, 13.331], [3.965, 7.199, 15.389], [6.024, 8.474, 15.469], [6.0, 10.016, 13.369], [0.095, 0.027, 17.368], [0.136, 1.122, 19.474], [1.962, 2.58, 19.412], [1.884, 4.049, 17.51], [0.036, -0.089, 21.51], [0.007, 1.273, 23.449], [1.96, 2.607, 23.471], [1.991, 3.785, 21.436], [0.032, 5.541, 17.366], [0.022, 6.76, 19.371], [1.958, 8.382, 19.468], [2.001, 9.902, 17.409], [0.048, 5.402, 21.502], [0.142, 6.886, 23.563], [1.963, 8.381, 23.481], [1.868, 9.756, 21.593], [3.898, 0.037, 17.311], [3.869, 1.246, 19.322], [6.036, 2.552, 19.445], [6.106, 4.145, 17.456], [3.947, -0.085, 21.492], [3.986, 1.399, 23.557], [6.029, 2.605, 23.484], [5.99, 3.921, 21.574], [3.961, 5.558, 17.358], [3.987, 6.896, 19.515], [6.045, 8.332, 19.445], [5.99, 9.959, 17.383], [3.936, 5.39, 21.525], [3.861, 7.017, 23.466], [6.038, 8.318, 23.415], [6.11, 9.889, 21.43], [0.091, -0.051, 25.398], [0.139, 1.133, 27.441], [1.955, 2.6, 27.373], [1.872, 3.938, 25.423], [0.038, -0.095, 29.475], [-0.001, 1.329, 31.415], [1.972, 2.722, 31.49], [1.993, 3.793, 29.392], [0.038, 5.412, 25.392], [0.025, 6.741, 27.314], [1.954, 8.396, 27.37], [1.991, 9.867, 25.303], [0.04, 5.392, 29.462], [0.105, 6.981, 31.467], [1.971, 8.457, 31.47], [1.875, 9.749, 29.513], [3.882, -0.036, 25.391], [3.862, 1.267, 27.317], [6.04, 2.571, 27.348], [6.109, 4.072, 25.302], [3.948, -0.088, 29.468], [3.998, 1.421, 31.542], [6.02, 2.73, 31.5], [5.99, 3.911, 29.492], [3.949, 5.414, 25.437], [3.979, 6.882, 27.495], [6.046, 8.32, 27.438], [5.981, 9.988, 25.428], [3.947, 5.384, 29.526], [3.877, 7.02, 31.483], [6.004, 8.485, 31.518], [6.109, 9.894, 29.413]]}, "run_times": ["r²SCAN+rVV10 relaxation of a strained layer in VASP, 2 runs (32 atoms): 1,161 to 3,477 s each on 16 vCPUs (AMD EPYC).", "r²SCAN and HSE06 levels of a strained layer in VASP, 2 runs (32 atoms): 712 to 1,640 s each on 16 vCPUs (AMD EPYC, Intel Xeon).", "r²SCAN levels of a strained layer, without and with spin–orbit coupling, in VASP, 2 runs (32 atoms): 262 to 527 s each on 16 vCPUs (AMD EPYC, Intel Xeon).", "r²SCAN relaxation of the superlattice in VASP (128 atoms): 1,720 s on 60 vCPUs (AMD EPYC)."]}